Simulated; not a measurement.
{"formula": "MnCrS4", "space_group": "P2/m", "property": "band gap", "method": {"name": "HSE06, without phonons or spin–orbit coupling", "program": "dft", "known_error": "In our tests HSE06 left no gap in two magnets that are measured to have one of about 1 eV or more."}, "notes": ["The calculation keeps the crystal's symmetry, so it could miss a gap that needs orbitals or charges to order, or atoms to pair.", "The remaining notes are on the crystal's structure and ground state.", "Without a U, r²SCAN+rVV10 can turn an insulating sulfide or selenide with moments into a metal, as r²SCAN did GaV₄S₈ in our tests, though most such metals had no gap in HSE06 either.", "r²SCAN+rVV10 can give a metal moments that are too large, or that the real one lacks, and can choose the wrong order."], "structure": {"cell": {"a": 5.829, "b": 3.378, "c": 5.33, "beta": 90.13}, "sites": [["Mn", "1a", 0, 0, 0], ["Cr", "1e", 0.5, 0.5, 0], ["S", "2m", 0.332, 0, 0.2485], ["S", "2n", 0.1628, 0.5, 0.7555]], "relaxed_in": "r²SCAN+rVV10", "starting_structure": "a calculated one from the Alexandria database"}, "values": {"band_gap_eV": 0.0}, "ground_state": {"method": "r²SCAN+rVV10", "program": "dft", "energy_above_hull_meV_per_atom": 56, "band_gap_eV": 0.0, "magnetic_order": "ferromagnetic"}, "notes_on_the_results": {"notes": ["Neither spin has a gap at the Fermi level in HSE06."]}, "run_times": {"this_property": ["HSE06 single point with band energies, 2 runs (6 atoms, 160 k-points, bands at 9 k-points, spin-polarised): 28 to 37 s each on 16 vCPUs.", "PBEsol+U single point, 6 runs (6 atoms, 45 k-points, spin-polarised): 7 to 12 s each on 4 vCPUs (Intel Xeon), summing to 62 s.", "PBEsol+U search for the lowest filling of the orbitals (6 atoms, 45 k-points, spin-polarised, light settings): 49 s on 4 vCPUs (Intel Xeon).", "Together these used 25 vCPU-minutes."]}}